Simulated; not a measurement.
{"formula": "Rb2U3Po6", "space_group": "C2/m", "property": "magnetic ground state among collinear orders", "method": {"name": "r²SCAN+rVV10", "program": "dft", "known_error": "On compounds of Ce, Yb and the actinides in our tests, it told rightly whether a magnet has a net moment or is an antiferromagnet in 29 of 41, and gave moments to 30 of 43 that have no magnetic order. Its competing phases and elements may have used any of our builds. Put on one zero, their energies agreed within 0.13 meV per atom in nine of ten, but about one magnetic run in fifty ended in another state."}, "notes": ["The moments are spins alone, and a site's is that within a sphere whose radius is about 0.4 of its atom's shortest bond.", "A label such as U1 counts that element's sites, in the structure's order.", "The values with spin–orbit coupling rest on a further run, with no atom moved and the spins started along c. All the others leave it out. A small change in an actinide's spin doesn't show that the coupling matters little.", "The polarisation is averaged over about 0.1 eV.", "Nearly all the compounds of Po from which the hull is built are copies of like elements' compounds, so a missing competing phase is likelier than usual.", "A partly filled 5f shell has several states in r²SCAN, and a calculation can end in one that is up to 0.1 eV per atom above the lowest, with another gap and another ranking of the magnetic orders. In our tests, r²SCAN's volumes for metals with moments on uranium ran from 4% too small to 7% too large.", "The moments on uranium are the spins alone, without the orbital moment, which opposes the spin and is usually as large or larger. The real moments on uranium, and their order, may be quite different, and in many such metals they vanish.", "r²SCAN+rVV10 can give a metal moments that are too large, or that the real one lacks, and can choose the wrong order."], "caution": "Some of these results are doubtful; see the notes after them.", "structure": {"cell": {"a": 7.891, "b": 13.607, "c": 9.259, "beta": 106.59}, "sites": [["Rb", "4g", 0, 0.1661, 0], ["U", "2c", 0, 0, 0.5], ["U", "4h", 0, 0.332, 0.5], ["Po", "4i", 0.2682, 0, 0.291], ["Po", "8j", 0.2386, 0.1646, 0.7107]], "relaxed_in": "r²SCAN+rVV10", "starting_structure": "a guess, made by putting other elements into another crystal's structure, with its cell estimated from like compounds, by learned potentials and a fit to DFT's volumes"}, "values": {"magnetic_order": "ferromagnetic", "kind_of_order_is_decided_in_this_method": false, "net_moment_μB_per_formula_unit": 8.0, "magnetisation_T": 0.2, "site_moments_μB": {"U1": 2.62, "U2": 2.62, "Po1": -0.08, "Po2": -0.08}, "spin_polarisation_at_fermi_level_percent": 100, "whole_band_gap_of_the_insulating_spin_eV": 1.87, "with_spin_orbit": {"sizes_of_spin_moments_μB": {"U": 2.51}, "net_spin_moment_μB_per_formula_unit": 7.81}, "without_it_on_the_same_k_points": {"sizes_of_spin_moments_μB": {"U": 2.62}, "net_spin_moment_μB_per_formula_unit": 8.0}, "list_of_orders": [{"order": "spins opposed in none of the U1–U2 pairs at 4.52 Å, none of the U2–U2 pairs at 4.52 Å and all at 9.25 Å", "energy_meV_per_magnetic_atom": -6.9}, {"order": "parallel spins", "energy_meV_per_magnetic_atom": 0}, {"order": "spins opposed in none of the U1–U2 pairs at 4.52 Å, half of the U2–U2 pairs at 4.52 Å and all at 9.25 Å", "energy_meV_per_magnetic_atom": 7.7}, {"order": "spins opposed in all of the U1–U2 pairs at 4.52 Å, half of the U2–U2 pairs at 4.52 Å and half at 9.25 Å", "energy_meV_per_magnetic_atom": 20}]}, "ground_state": {"method": "r²SCAN+rVV10", "program": "dft", "energy_above_hull_meV_per_atom": 23}, "notes_on_the_results": {"notes": ["By their coarse meshes of k-points, the list's energies can be several meV off.", "The magnetic order is undecided, since the lowest states are too close to rank with confidence. One of them has opposed spins and no net moment, and the values are for another.", "This is the lowest state found from 14 collinear starts. The list's distances and energies, per U, are from rougher runs with fewer k-points, on the structure relaxed from parallel spins. With the two compared states relaxed and with the full k-points, the best other state lies within 0.1 meV per U of it. The list leaves out further states, from 0.0 up.", "It is a half-metal, with its gap in the minority spin. DFT can miss strong correlation in the 5f bands of uranium, so the real states at the Fermi level may be quite different."]}}